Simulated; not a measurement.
{"formula": "Li2YbNb2O7", "space_group": "Imm2", "property": "orbital make-up of the electronic states", "method": {"name": "r²SCAN, with Löwdin's projections of the states", "program": "our DFT code", "known_error": "In our tests on 61 crystals, our DFT code and VASP agreed within 0.05 eV on a centre and 1 point on a share nine times in ten, but another choice of orbitals often changes a share by 10 to 60% of itself, and typically moves a centre by 0.1 eV, or by 0.3 for an early metal's d and 0.7 for a metal's p."}, "notes": ["Our DFT code projects the states on free atoms' orbitals, made orthogonal by Löwdin's method, and our own script averages over energy, so counts and shares are approximate.", "A shell's centre is the mean energy of the middle 80% of its filled states, over all its element's atoms, and its marks are the means around their 10% and 90% points. Its count includes its share of the bonds, so a formally empty shell has one too.", "What a shell has below the lowest energy that is counted, as in the 2s bands of N, O and F, is left out, so its count can be short.", "Energies are from the Fermi level, and states are counted down to −12 eV. A shell may have gaps between its marks, so its centre is a mean and needn't be a level. Weight in a distant band can pull a mark far out, and the centre too.", "Densities of states are of both spins, and are converged to about 5%, except beside narrow peaks and in dips. Those at the Fermi level are averaged over about 0.1 eV, so beside a steep edge they take in its tail.", "Most metals' empty p shells aren't projected on, so their neighbours' counts and shares take in part of that weight.", "The d shell of Yb is wide enough to take in part of the neighbours' states, so its weight in the filled states and at the Fermi level can be too high.", "These states are calculated without spin–orbit coupling, which would split Yb 4f.", "The remaining notes are on the crystal's structure and ground state.", "r²SCAN binds trivalent Yb too weakly, by about 0.6 eV for each Yb atom beyond its usual error, and divalent YbCl₂ by 0.4, in our tests against measurement. It also puts Yb's filled 4f levels too high, which narrows the gap of a compound of divalent Yb or closes it.", "Without a U, r²SCAN can turn an insulating oxide or halide with moments into a metal.", "r²SCAN can give a metal moments that are too large, or that the real one lacks, and can choose the wrong order."], "caution": "The crystal's structure or ground state is in some doubt; see the notes after the results.", "structure": {"cell": {"a": 3.925, "b": 18.039, "c": 3.965}, "sites": [["Li", "4d", 0, 0.2534, 0], ["Yb", "2a", 0, 0, 0.4178], ["Nb", "4d", 0, 0.386, 0.4804], ["O", "2b", 0, 0.5, 0.5401], ["O", "4d", 0, 0.098, -0.0077], ["O", "4d", 0, 0.2822, 0.5043], ["O", "4d", 0, 0.398, -0.0027]], "relaxed_in": "r²SCAN", "starting_structure": "a calculated one from the Alexandria database"}, "values": {"filled_shells": {"Yb 5d": {"electrons_per_atom": 0.8, "centre_eV": -5.73, "lower_mark_eV": -7.6, "upper_mark_eV": -3.8}, "Yb 4f": {"electrons_per_atom": 13.7, "centre_eV": -0.64, "lower_mark_eV": -0.9, "upper_mark_eV": -0.3}, "Nb 4d": {"electrons_per_atom": 2.6, "centre_eV": -6.7, "lower_mark_eV": -8.0, "upper_mark_eV": -3.8}, "O 2p": {"electrons_per_atom": 4.9, "centre_eV": -5.28, "lower_mark_eV": -7.5, "upper_mark_eV": -3.6}}, "states_at_the_fermi_level_per_eV_per_atom": null, "mean_states_per_eV_per_atom_in_ranges_from_the_fermi_level": {"−1.5 to 0 eV": 0.78, "−0.3 to 0 eV": 0.26, "0 to 0.3 eV": 0.13, "0 to 1.5 eV": 0.22}, "shares_at_the_fermi_level_percent": {"Yb 4f": 87, "Nb 4d": 10, "O 2p": 2}, "states_at_the_fermi_level_per_eV_per_atom_of_its_element": null}, "ground_state": {"method": "r²SCAN", "program": "our DFT code", "energy_above_hull_meV_per_atom": 52, "magnetic_order": "ferromagnetic", "kind_of_order_is_decided_in_this_method": false}, "notes_on_the_results": {"notes": ["No value is given for the states at the Fermi level, since the states vary too steeply with energy there for an average to describe them.", "Within 1.5 eV of the Fermi level the density of states, per eV and atom and averaged over about 0.1 eV, is highest (3.77) at −0.70 eV. It stays above half of that from −0.83 to −0.63 eV. Unaveraged, it is under 0.002, as in a gap or a very light band, from about −3.07 to −1.12 eV.", "The remaining notes are on the crystal's structure and ground state.", "The magnetic order is undecided, since the lowest states are too close to rank with confidence.", "Spin–orbit coupling takes the ground state's largest spin moment from 0.30 to 0.19 μB."]}, "run_times": {"this_property": ["Our DFT code, r²SCAN single point with density of states (12 atoms, 9×9×9 k-mesh, 17×17×17 k-mesh for the density of states, spin-polarised): 5.0 min on 16 vCPUs (Intel Xeon)."]}}